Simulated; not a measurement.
{"property": "capture of carriers at a defect's level", "host": "wurtzite AlN", "formula": "AlN", "space_group": "P6_3mc", "defect": "an interstitial H", "symbol": "H_i", "level": "(+1/0)", "method": "Every value is calculated by DFT, and not measured, in our plane-wave PAW DFT code. Each is under its method's name: the screened hybrid HSE06; DD-r²SCAN, which is r²SCAN with a share of 1/ε∞ = 0.236 of unscreened exact exchange; the middle-range hybrid HISS; or plain r²SCAN, whose gap is too narrow. The cell has 160 sites, on r²SCAN's lattice, with one mean-value k-point and smooth cutoffs centred on 480 eV (HSE06 and HISS) and 510 eV (DD-r²SCAN and r²SCAN). Each charge's start came from a search of many sites, shapes and spins in r²SCAN and HSE06, on an earlier build. HSE06 relaxed those starts. To find two states that a downhill path joins, one charge's structure is then given the other charge and relaxed. Each method relaxed both states at those spins, and followed each along the line through the minima, with closed shells kept unpolarised. Lower electronic states were searched for at both minima's structures, and not at the other points. The points take a looser SCF tolerance than the default, which moved a test's energy by under 0.2 meV. Where the carrier leaves its orbital on the defect, the difference of the two curves is extended as a straight line. Levels have Kumagai and Oba's correction (Phys. Rev. B 89, 195205), and count from that method's own band edges. The ions beyond the cell are added, as a second vibration that a point charge displaces, to the relaxation energies, Huang–Rhys factors, light, barriers and cross-sections. Cross-sections follow Alkauskas, Yan and Van de Walle (Phys. Rev. B 90, 075202), on each method's anharmonic curves. All take HSE06's electron–phonon coupling with the bands within 26 meV of the edge, uncorrected for the cell's charge, and a point charge's Sommerfeld factor at HSE06's harmonic mean mass. That analysis is by our own code. There is no spin–orbit coupling, dispersion term, vibrational entropy or narrowing of the gap by vibrations.", "lab_check": {"result": "This kind missed most of the marks that were set before it was compared with measurements. Only its levels passed. The figures are HSE06's, mostly for Si, Ge and GaN, and no gate oxide or silicon nitride was checked.", "levels": "Passed in HSE06 and DD-r²SCAN, and missed in the other two. 55 of 57 were found, and missed by 0.13 eV on average (10% of the gap), and by up to 0.67. DD-r²SCAN's missed by 0.13, HISS's by 0.18 and r²SCAN's by 0.28. Differences within a host missed by 0.14 eV, which is 90% of their mean size, though those over 0.2 eV had the right sign in 93% of pairs. The only three in oxides (Ga₂O₃ and ZnO) were all about 0.4 eV too shallow (34 to 71% of their depth). HSE06's gaps of GaN and AlN are 8% too narrow, and the other hybrids' 5 to 16% too wide. Oxides' gaps may be further off.", "relaxation_energies": "Missed. 20 were too large by 0.17 eV on average (53% of the measured mean), as an offset and not a factor, and the other hybrids' were larger still. In GaN about 0.07 eV of that comes from how the measured ones are defined. Changes within a host were good to 28%, and those over 0.1 eV had the right sign in 96% of pairs. Ten phonon energies were 37% too low, largely as they leave out the ions beyond the cell.", "light": "Missed. All 16 energies were too low, by 0.45 eV on average (17%; DD-r²SCAN's missed by 12% and HISS's by 11%) and by up to 1.3 in ZnO, though changes over 0.2 eV within a host all had the right sign. Ten widths in GaN were within 11% on average, but their order was unreliable.", "cross_sections": "Missed badly. 30 of 44 got a value. The 16 that release under three times their relaxation energy were off by a median factor of 10, and by up to 10⁵. The other 14 were off by a median factor of about 6,000, and by up to 10¹⁰ or more, nearly all too low, as were all 7 at attractive centres.", "barriers": "Missed. The cross-sections' own had a value for only 11, which missed by 0.02 eV on average, or as much as their size. Of the 16 classical barriers on the curves, 8 were under 0.1 eV, and the rest were 0.12 to 2.3 eV. So a high barrier or a small cross-section here doesn't show that the real capture is slow."}, "known_error": "A random sample, of 69 levels of 25 defects, was repeated in HSE06 in a cell about twice as large, at one k-point. In gaps over 2 eV the levels moved by 0.3% of the gap on average, the relaxation energies by 1.5% of their mean and the barriers by 5% of theirs. In narrower gaps those were 1.3%, 7% and 27%, the last mostly in a few cases. Cross-sections typically moved under twofold, but at worst by over 10⁵ (in Ge). By the later, fuller set of those repeats, about one in nine distances between the minima, and one in seven Huang–Rhys factors, moved by 10% or more. Searching 26 crossings in all coordinates changed their barriers by about 20% of their mean, and lowered 5 by over 0.1 eV. In a small cell, VASP's HSE06 repeated 172 sums of the two relaxation energies to 0.3% of their mean in the wider gaps, and to 0.5% in the narrower. In one more it ended in another electronic state, and was 55% higher. A barrier that rests on an extended curve is rough. Searching 61 defects again, with three times the random moves, found a lower state at 7 of their 183 stable charges (4%).", "definitions": "Q is the mass-weighted distance along the straight line from the higher charge's minimum (x = 0) to the lower's (x = 1). A charge's relaxation energy is its energy at the other's structure above its own minimum. Its phonon energy is from the cell's curvature along Q about that minimum, and its Huang–Rhys factor counts the phonons in its relaxation. A barrier on the curves is the least classical energy at which the two states meet, with the carrier at its band's edge. Tunnelling or a crossing off the line can make a real activation energy far lower, and a repulsive centre's field adds to it. Marcus's is (released − λ)²/4λ, for the mean relaxation energy λ, where the two are within twofold. A capture is inverted if it releases more than the final charge's relaxation energy. Light's energies are vertical ones, between the level and that band's edge. They're given where they lie in the gap and both charges keep the carrier on the defect, and don't show that it glows. A width is at half height, for a Gaussian. It takes one vibration along the line for all those in the cell, and so is narrower than they would give wherever soft and stiff ones both take part. A cross-section is for direct capture by many phonons alone, into one final structure, and is the coefficient over √(3kT/m), with the density-of-states mass. It leaves out capture through excited or hydrogen-like states, other vibrations, Auger capture and light, so a real one can be far larger. The carrier is taken to be in its band, though many oxides trap holes by themselves. A host's atom between the sites, with an empty site beside it, has sometimes just swung aside by about 1 Å, with its bonds whole. A small v is a vacancy.", "band_gap_eV": {"HSE06": 5.59, "DD-r²SCAN": 6.65, "HISS": 6.62, "r²SCAN": 4.91}, "level_above_valence_band_eV": {"HSE06": 5.04, "DD-r²SCAN": 5.53, "HISS": 5.64, "r²SCAN": 4.38}, "distance_between_the_minima_u½Å": {"HSE06": 2.65, "DD-r²SCAN": 2.63, "HISS": 2.64, "r²SCAN": 2.6}, "longest_move_of_an_atom_Å": {"HSE06": 0.37, "DD-r²SCAN": 0.37, "HISS": 0.37, "r²SCAN": 0.36}, "part_of_each_relaxation_energy_from_ions_beyond_the_cell_eV": 0.2, "states": [{"charge": 1, "net_spin_μB": 0, "structure_in_HSE06": "One H lies between the sites, with 1 N at 1.01 Å. Of the host's other atoms, these have drawn together: N–Al from 3.08 to 2.09 Å. Of the host's other atoms, these have drawn apart: Al–N from 1.90 to 2.98 Å.", "relaxation_energy_eV": {"HSE06": 1.74, "DD-r²SCAN": 1.97, "HISS": 1.95, "r²SCAN": 1.83}, "phonon_energy_meV": {"HSE06": 49, "DD-r²SCAN": 55, "HISS": 53, "r²SCAN": 53}, "Huang_Rhys_factor": {"HSE06": 33.0, "DD-r²SCAN": 34.0, "HISS": 35.0, "r²SCAN": 32.0}}, {"charge": 0, "net_spin_μB": 1, "structure_in_HSE06": "One H lies between the sites, with 1 N at 1.17 Å. Of the host's other atoms, these have drawn apart: Al–N from 1.90 to 2.92 Å.", "relaxation_is_a_rough_one_from_an_extended_curve_in": "HSE06, DD-r²SCAN, HISS and r²SCAN", "relaxation_energy_eV": {"HSE06": 1.37, "DD-r²SCAN": 1.41, "HISS": 1.44, "r²SCAN": 1.37}, "phonon_energy_meV": {"HSE06": 39, "DD-r²SCAN": 41, "HISS": 42, "r²SCAN": 39}, "Huang_Rhys_factor": {"HSE06": 32.0, "DD-r²SCAN": 31.0, "HISS": 31.0, "r²SCAN": 32.0}}], "electron_capture": {"reaction": "H_i(+1) + e⁻ → H_i(0)", "centre": "attractive", "energy_released_eV": {"HSE06": 0.55, "DD-r²SCAN": 1.11, "HISS": 0.98, "r²SCAN": 0.52}, "barrier_rests_on_an_extended_curve_in": "HSE06, DD-r²SCAN, HISS and r²SCAN", "barrier_on_the_curves_eV": {"DD-r²SCAN": 0.02, "HISS": 0.05}, "Marcus's_barrier_eV": {"HSE06": 0.16, "DD-r²SCAN": 0.05, "HISS": 0.08, "r²SCAN": 0.18}, "absorbed_light_that_frees_the_carrier_eV": {"HSE06": 2.29, "DD-r²SCAN": 3.08, "HISS": 2.93, "r²SCAN": 2.36}, "doubts_on_the_cross_section": "A value over 1.4e-13 cm² passes what s-wave scattering allows at 300 K, so it only shows that the capture is very fast.", "direct_multiphonon_cross_section_at_300_K_cm²": {"HSE06": 1.3e-14, "DD-r²SCAN": 1.2e-12, "HISS": 4.5e-13, "r²SCAN": 8.7e-15}, "its_range_among_the_hybrids_in_decades": 2.0, "in_HSE06": {"coupling_eV_per_u½Å": 0.17, "coupling_taken_at": "H_i(0)", "Sommerfeld_factor_at_300_K": 11.0, "coefficient_at_300_K_cm³_per_s": 2.9e-07, "cross_section_cm²": {"150 K": 5e-15, "450 K": 2.6e-14}, "its_activation_energy_near_300_K_eV": 0.05}}, "hole_capture": {"reaction": "H_i(0) + h⁺ → H_i(+1)", "centre": "neutral", "energy_released_eV": {"HSE06": 5.04, "DD-r²SCAN": 5.53, "HISS": 5.64, "r²SCAN": 4.38}, "Marcus's_barrier_eV": {"HSE06": 1.95, "DD-r²SCAN": 2.19, "HISS": 2.29, "r²SCAN": 1.21}, "emitted_light_eV": {"HSE06": 3.31, "DD-r²SCAN": 3.56, "HISS": 3.69, "r²SCAN": 2.55}, "its_width_at_0_K_eV": {"HSE06": 0.68, "DD-r²SCAN": 0.73, "HISS": 0.73, "r²SCAN": 0.7}, "doubts_on_the_cross_section": "The coupling along the line is very weak, as it is where symmetry forbids it, so other vibrations, or a band just past the edge, may carry the capture.", "direct_multiphonon_cross_section_at_300_K_cm²": {"HSE06": "under 1e-24", "DD-r²SCAN": "under 1e-24", "HISS": "under 1e-24", "r²SCAN": "under 1e-24"}, "in_HSE06": {"coupling_eV_per_u½Å": 0.001, "coupling_taken_at": "H_i(0)", "Sommerfeld_factor_at_300_K": 1.0}}, "agreement_between_methods": {"the_level_lies": {"in the gap's upper half": "HSE06, DD-r²SCAN, HISS and r²SCAN"}, "the_lower_barrier_on_the_curves_is": {"the electron's": "HSE06, DD-r²SCAN, HISS and r²SCAN"}, "the_electron's_capture_is": {"not inverted": "HSE06, DD-r²SCAN, HISS and r²SCAN"}, "the_hole's_capture_is": {"inverted": "HSE06, DD-r²SCAN, HISS and r²SCAN"}, "range_of_λ_among_the_hybrids_as_percent_of_its_mean": 9}, "atoms_in_HSE06": {"orbital_that_takes_the_carrier": "By Löwdin's projections at x = 0.5 and one k-point, which can make like atoms differ, it has 29% on Al1 (mostly p), 20% on N1 (mostly p), 10% on H1 (mostly s) and 5% on N4 (mostly p), and 6% on the half of the atoms that is furthest from the defect.", "bonds_and_near_distances_that_change_most_Å_from_+1_to_0": ["N5–Al1 2.087 → 2.586", "Al1–H1 1.973 → 1.750", "Al7–Al1 2.585 → 2.807", "Al1–Al5 2.585 → 2.806", "Al6–Al1 2.584 → 2.805", "N1–H1 1.006 → 1.171"], "columns": "atom | place at x = 0, in Å from the defect's middle | move to x = 1, in Å | moments at x = 0 and 1, in μB | Bader charges likewise", "nearest_atoms": ["H1 | 0.00 0.00 0.00 | 0.01 -0.01 0.15 | 0.00 0.14 | 0.24 -0.20", "N1 | 0.00 -0.01 1.01 | 0.00 0.00 0.31 | 0.00 0.25 | -1.96 -2.10", "Al2 | 0.00 1.84 1.43 | 0.00 0.00 0.05 | 0.00 0.02 | 2.48 2.49", "Al3 | -1.60 -0.94 1.43 | 0.00 0.00 0.05 | 0.00 0.02 | 2.49 2.49", "Al4 | 1.60 -0.94 1.42 | 0.00 0.00 0.05 | 0.00 0.02 | 2.49 2.49", "N5 | 0.01 -0.01 -4.06 | 0.00 0.00 -0.13 | 0.00 0.00 | -2.52 -2.49", "Al5 | 0.01 1.91 -3.71 | 0.00 -0.07 -0.01 | 0.00 0.01 | 2.48 2.48", "Al6 | -1.66 -0.97 -3.71 | 0.06 0.03 -0.01 | 0.00 0.01 | 2.48 2.48", "Al7 | 1.67 -0.97 -3.71 | -0.06 0.03 -0.01 | 0.00 0.01 | 2.48 2.48"]}, "curves_in_HSE06": {"columns": "x | Q in u½Å | the cell's energy in eV above its own minimum, of H_i(+1) | of H_i(0). Brackets mark a point that the curve leaves out, as one charge's electrons are changing their state there or before it, and a dash one that wasn't obtained.", "points": ["-0.91 | -2.41 | 2.660 | –", "-0.71 | -1.89 | 1.448 | –", "-0.50 | -1.33 | 0.640 | (1.553)", "-0.28 | -0.74 | 0.180 | (1.093)", "0.00 | 0.00 | 0.000 | (0.828)", "0.25 | 0.66 | 0.116 | (0.571)", "0.50 | 1.33 | 0.430 | 0.285", "0.75 | 1.99 | 0.909 | 0.076", "1.00 | 2.65 | 1.537 | 0.000", "1.34 | 3.56 | 2.638 | 0.161", "1.66 | 4.40 | 3.890 | 0.616", "1.98 | 5.24 | 5.413 | 1.416", "2.30 | 6.10 | 7.240 | 2.621"]}, "host_crystal": {"primitive_cell_Å": ["3.1071 0.0000 0.0000", "-1.5536 2.6908 0.0000", "0.0000 0.0000 4.9789"], "supercell_matrix": [[-4, 0, 0], [1, -2, 2], [2, 5, 0]], "nearest_image_Å": 12.4, "means_over_directions_in_r²SCAN": {"optical_permittivity": 4.24, "static_permittivity": 8.23, "mean_longitudinal_optical_phonon_meV": 113}, "masses_of_one_band_and_valley_in_HSE06": {"electron": {"density_of_states": 0.3, "harmonic_mean": 0.3}, "hole": {"density_of_states": 1.6, "harmonic_mean": 0.64}}}, "notes_on_the_results": {"notes_with_values_in_HSE06_unless_they_name_another_method": ["This H_i(0) lies 0.97 eV above the lowest that was found at that charge, and so is metastable. The level between the two charges' lowest states is at 4.07 eV from the valence band's edge.", "H_i(0) is never the lowest charge (a negative U), by at least 0.84 eV: +1 and -1 are equal at 3.23 eV from the valence band's edge."]}, "run_times": ["HSE06 relaxation and search for lower electronic states in our DFT code, 4 runs (161 atoms): 15 to 25 s each on one H200.", "HSE06 in our DFT code: both charges' relaxations, the points of both curves, and the searches for lower electronic states (161 atoms): 156 s on one H200.", "HSE06 relaxation of the perfect supercell, and band edges in the primitive cell, in our DFT code (160 atoms): 16 s on one H200.", "HSE06 electron–phonon couplings with the band edges in our DFT code (161 atoms): 60 s on one H200.", "DD-r²SCAN in our DFT code: both charges' relaxations, the points of both curves, and the searches for lower electronic states (161 atoms): 146 s on one H200.", "DD-r²SCAN relaxation of the perfect supercell, and band edges in the primitive cell, in our DFT code (160 atoms): 17 s on one H200.", "HISS in our DFT code: both charges' relaxations, the points of both curves, and the searches for lower electronic states (161 atoms): 139 s on one H200.", "HISS relaxation of the perfect supercell, and band edges in the primitive cell, in our DFT code (160 atoms): 34 s on one H200.", "r²SCAN in our DFT code: both charges' relaxations, the points of both curves, and the searches for lower electronic states (161 atoms): 310 s on 32 vCPUs (AMD EPYC).", "r²SCAN relaxation of the perfect supercell, and band edges in the primitive cell, in our DFT code (160 atoms): 12 s on one H200."]}